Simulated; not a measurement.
{"formula": "ScPdAg", "space_group": "Cmcm", "property": "plasma frequency and Fermi velocity", "method": {"name": "r²SCAN", "program": "The DFT code and BoltzTraP2 26.3.1", "known_error": "In our tests on 28 metals, its plasma frequencies missed the measured ones by 13% in the median and were mostly too high, most of all in the magnets Fe and FeSn, at 1.7 and 2.6 times the measured."}, "notes": ["BoltzTraP2 interpolated the bands from 335 irreducible k-points. The sums over the Fermi surface are at 300 K, without spin–orbit coupling. The plasma frequency is Drude's, unscreened. All electrons are taken to have one mean free path λ, which isn't calculated. Correlations that make electrons heavier are left out."], "structure": {"cell": {"a": 3.569, "b": 13.747, "c": 4.275}, "sites": [["Sc", "4c", 0, 0.0891, 0.25], ["Pd", "4c", 0, 0.4272, 0.25], ["Ag", "4c", 0, 0.7588, 0.25]], "relaxed_in": "r²SCAN", "starting_structure": "a calculated one from the Alexandria database"}, "values": {"plasma_frequency_eV": 4.14, "rms_fermi_velocity_1e5_m_per_s": 4.71, "resistivity_times_mean_free_path_1e-16_ohm_m2": 15.3, "lowest_plasma_frequency_eV": 2.53, "highest_plasma_frequency_eV": 5.02, "resistivity_times_mean_free_path_along_best_axis_1e-16_ohm_m2": 10.1, "resistivity_times_mean_free_path_along_worst_axis_1e-16_ohm_m2": 47.2}, "ground_state": {"method": "r²SCAN", "program": "dft", "energy_above_hull_meV_per_atom": 8, "magnetic_order": "none"}, "notes_on_the_results": {"notes": ["The plasma frequency is 5.02 eV along a, 4.44 along c and 2.53 along b, with a root mean square of 4.14. On their own k-mesh, these sums have 0.52 states per eV and atom at the Fermi level.", "The resistivity times λ is 10.1 × 10⁻¹⁶ Ω m² along a, 13.0 along c and 47.2 along b, with a harmonic mean of 15.3."]}, "run_times": {"this_property": ["r²SCAN single point with band energies (6 atoms, 450 k-points, bands at 135 k-points): 15 s on 4 vCPUs (AMD EPYC).", "r²SCAN single point with band energies, 2 runs (6 atoms, 450 k-points): 7 s (bands at 335 k-points) and 8 s (bands at 320 k-points) on 16 vCPUs (AMD EPYC).", "BoltzTraP2, band interpolation and Boltzmann transport, 2 runs (6 atoms, 4 bands): 6 s (135 irreducible k-points) and 7 s (335 irreducible k-points) on 4 vCPUs (AMD EPYC).", "Together these used 5.9 vCPU-minutes."]}}